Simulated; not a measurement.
{"formula": "La7CoCl12", "space_group": "R-3", "property": "effective masses", "method": {"name": "r²SCAN+rVV10 without spin–orbit coupling or phonons, as the bare bands' conductivity masses, averaged over each edge's carriers at 300 K", "program": "The DFT code and BoltzTraP2 26.3.1"}, "notes": ["A carrier's mass is the harmonic mean over directions.", "The distance to the next band is the least at one k-point, among the states within 0.1 eV of the edge.", "Coordinates of k are in the reciprocal axes of the conventional cell."], "caution": "Some of these results are doubtful; see the notes after them.", "values": {"electron_mass_mₑ": 12, "electron_masses_by_direction_mₑ": {"in the ab plane": 18, "along c": 7.1}, "electron_density_of_states_mass_mₑ": 13, "effective_density_of_conduction_states_at_300_K_per_cm3": 1.2e+21, "conduction_bottom_at": "near k = (0.11, 0.28, 0)", "distance_to_the_next_conduction_band_eV": 0.0, "hole_mass_mₑ": 3.1, "hole_masses_by_direction_mₑ": {"in the ab plane": 2.4, "along c": 7.3}, "hole_density_of_states_mass_mₑ": 7.3, "effective_density_of_valence_states_at_300_K_per_cm3": 4.9e+20, "valence_top_at": "zone-boundary point k = (0.5, 0, 0.5)", "distance_to_the_next_valence_band_eV": 0.0}, "structure": {"cell": {"a": 14.703, "c": 10.62}, "sites": [["La", "3a", 0, 0, 0], ["La", "18f", 0.0333, 0.1675, 0.3525], ["Co", "3b", 0, 0, 0.5], ["Cl", "18f", 0.0214, 0.5771, 0.1561], ["Cl", "18f", 0.0361, 0.1656, 0.8356]], "relaxed_in": "r²SCAN+rVV10", "starting_structure": "a calculated one from the Alexandria database"}, "ground_state": {"method": "r²SCAN+rVV10", "program": "dft", "energy_above_hull_meV_per_atom": 109, "magnetic_order": "none"}, "notes_on_the_results": {"notes": ["HSE06 puts the conduction bottom at zone-boundary point k = (0.5, 0.5, 0), so the electrons' masses may differ from these.", "With spin–orbit coupling the valence top is at Γ, so the holes' masses may differ from these.", "The gap of these bands, 0.28 eV, is well under HSE06's with spin–orbit coupling, 0.57, but HSE06 can overstate the gaps of such compounds, so either may be the nearer.", "The remaining notes are on the crystal's structure and ground state.", "In r²SCAN+rVV10, a gap as narrow as this crystal's is often half the real one, or less."], "on_the_method": {"known_error": "We have no test on bands as narrow as its electrons' and holes', whose masses depend strongly on the functional, and whose real carriers often hop as small polarons."}}, "run_times": {"this_property": ["r²SCAN+rVV10 single point with band energies, 7 runs (20 atoms, 54 k-points): from 11 s (bands at 19 k-points) to 2.2 min (bands at 320 k-points) on 16 vCPUs, summing to 7.7 min.", "BoltzTraP2, band interpolation and Boltzmann transport (20 atoms, 14 bands, 406 irreducible k-points): 19 s on 4 vCPUs (AMD EPYC).", "Together these used 2.1 vCPU-hours."]}}